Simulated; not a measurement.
{"formula": "CaCuMgF6", "space_group": "C2/c", "property": "magnetic ground state among collinear orders", "method": {"name": "r²SCAN+U (U = 3 eV on Cu)", "program": "dft", "known_error": "It can choose the wrong order, or give one to a crystal that really has none, and on three antiferromagnets of divalent Cu in our tests, r²SCAN with a U made the strongest coupling 1.3 to 1.9 times the measured one. Its competing phases and elements may have used one too. Put on one zero, their energies agreed within 0.13 meV per atom in nine of ten, but about one magnetic run in fifty ended in another state."}, "notes": ["The moments are spins alone, and a site's is that within a sphere whose radius is about 0.4 of its atom's shortest bond.", "A label such as F3 counts that element's sites, in the structure's order.", "In our tests on five chlorides and bromides, the gap in r²SCAN with a U was up to 1.5 eV too narrow. We have tested no fluoride, whose gap may be several eV too narrow.", "With a U, an order of the d orbitals can distort a crystal far more than it really does."], "caution": "Some of these results are doubtful; see the notes after them.", "values": {"magnetic_order": "ferromagnetic", "kind_of_order_is_decided_in_this_method": false, "net_moment_μB_per_formula_unit": 1.0, "magnetisation_T": 0.1, "site_moments_μB": {"Cu": 0.82, "F3": 0.05}}, "structure": {"cell": {"a": 5.108, "b": 9.158, "c": 9.752, "beta": 91.2}, "sites": [["Ca", "4a", 0, 0, 0], ["Cu", "4e", 0, 0.3341, 0.25], ["Mg", "4e", 0, 0.6648, 0.25], ["F", "8f", 0.1496, 0.4918, 0.6379], ["F", "8f", 0.1825, 0.1758, 0.134], ["F", "8f", 0.1824, 0.1759, 0.6442]], "relaxed_in": "r²SCAN+U (U = 3 eV on Cu)", "starting_structure": "a calculated one from the Alexandria database"}, "ground_state": {"method": "r²SCAN+U", "program": "dft", "energy_above_hull_meV_per_atom": 46}, "notes_on_the_results": {"notes": ["The lowest orders that were compared lie within 1 meV per magnetic atom of each other, so in this method the crystal would order only below about 10 K, if at all, unless other pairs of spins couple more strongly.", "The crystal's relaxation began in space group P-31c with 18 atoms in the primitive cell, and didn't keep that symmetry.", "The magnetic order is undecided, since the lowest states are too close to rank with confidence. One of them has opposed spins and no net moment, and the values are for another.", "This is the lowest state found from 11 collinear starts. With the full k-points, and relaxed only where that promised a gain, the best other state, in which the share of Cu–Cu pairs that are opposed is none at 5.11 Å, none at 5.24 Å and all at 5.67 Å, lies within 0.1 meV per Cu of it. The gap depends on the order: in r²SCAN+U and on the same k-points, another state, with opposed spins and no net moment, has a gap that is 0.05 eV wider.", "The electrons with a U may settle in several states, and this is the lowest that a search found in this cell. The orbitals with a U have less symmetry than the starting structure, and the atoms were free to follow. A run that starts from free atoms' orbitals, with high parallel spins, ends instead in a metal. That lies 67 meV per atom above the lowest state that a search of the orbitals finds, with both on a starting guess that a learned potential had relaxed and DFT hadn't."]}}